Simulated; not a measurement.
{"formula": "Ba2FeWO6", "space_group": "Immm", "property": "magnetic ordering temperature, exchange couplings and magnons", "method": {"name": "r²SCAN+U (U = 2.5 eV on Fe and 3 eV on W) fit to collinear orders' energies, with a classical Monte Carlo", "program": "The DFT code and UppASD 6.0.2", "known_error": "On oxides and fluorides with a U it was mostly too low, and came within a quarter of the measured ordering temperature for 7 of 9 in our first test but only 1 of 11 in a second, where it gave 0.1 to 2 times the measured one, and it was far too high for a ferromagnetic iodide."}, "notes": ["These values belong to the calculated collinear order, which may well not be the real one, and another order would have others.", "The couplings are from the energies of collinear orders, with the relaxed crystal held. 14 runs were made, in cells of up to 40 atoms. The k-meshes have 16 to 32 points.", "The model leaves out anisotropy, which can hold a collinear order against a small gain.", "The Curie–Weiss temperature is much rougher than an ordering temperature, and can have the wrong sign where couplings compete.", "A coupling's neighbours are the number of such pairs that an atom of its first site has, on average.", "With the same couplings, quantum spins S would have mean-field and Curie–Weiss temperatures (S + 1)/S times as large as these classical ones.", "With a U the couplings and magnons may still be too strong. Classical spins order too low, which can hide that in the temperature.", "The values leave out spin–orbit coupling.", "The remaining notes are on the crystal's structure and ground state.", "In our tests on oxides, the gap in r²SCAN with a U missed measured ones by 0.5 eV on average, and was about as often too wide as too narrow.", "r²SCAN+U can choose the wrong magnetic order, or give one to a crystal that really has none.", "With a U, an order of the d orbitals can distort a crystal far more than it really does."], "caution": "The crystal's structure or ground state is in some doubt; see the notes after the results.", "structure": {"cell": {"a": 5.702, "b": 5.781, "c": 8.249}, "sites": [["Ba", "4i", 0, 0, 0.2481], ["Fe", "2b", 0, 0.5, 0.5], ["W", "2d", 0.5, 0, 0.5], ["O", "4j", 0.5, 0, 0.2664], ["O", "8n", 0.2391, 0.2638, 0]], "relaxed_in": "r²SCAN+U (U = 2.5 eV on Fe and 3 eV on W)", "starting_structure": "a measured one from the Crystallography Open Database"}, "values": {"neel_temperature_K": 11, "mean_field_temperature_K": 22, "curie_weiss_temperature_K": -28, "model_keeps_the_order": false, "magnon_bandwidth_meV": null, "mean_spins_with_what_they_induce_μB": {"Fe": 4.0}, "chief_couplings": [{"pair": "Fe–Fe", "distance_Å": 5.7, "neighbours": 2, "spins": "opposed", "J_meV": -0.63}, {"pair": "Fe–Fe", "distance_Å": 5.79, "neighbours": 2, "spins": "parallel", "J_meV": -0.6}, {"pair": "Fe–Fe", "distance_Å": 5.79, "neighbours": 8, "spins": "half opposed", "J_meV": 0.11}, {"pair": "Fe–Fe", "distance_Å": 8.12, "neighbours": 4, "spins": "opposed", "J_meV": -1.43}]}, "measured": ["Measured on Ba2FeWO6 (double perovskite, Fm-3m): Néel temperature 20 K (polycrystal, neutron powder diffraction)."], "ground_state": {"method": "r²SCAN+U", "program": "dft", "energy_above_hull_meV_per_atom": 0, "magnetic_order": "antiferromagnetic"}, "notes_on_the_results": {"notes": ["They are fitted to E = −Σ J e·e over pairs of unit vectors, so a positive J favours parallel spins. There are 5 couplings, out to 8.1 Å, which take in those of longer bonds. The fit misses the energies by 0.03 meV per spin, where those energies span 7.4 meV per spin.", "All of one atom's couplings add up to: Fe +5.75 meV. In such a sum each counts as positive where it favours this order. In the model, parallel spins lie 6.5 meV per spin above this order, with the structure held.", "Cooled in UppASD, the model ends in another collinear order, 0.02 meV per spin below this order. That gain is 0.7% of the cooled state's energy. In that state the Fe–Fe pairs at 5.79 Å that are parallel in this order have a mean cosine of −0.33, and the Fe–Fe pairs at 5.79 Å that are opposed in this order have a mean cosine of +1.00. The gain is under twice what the fit misses its own energies by, so it doesn't show which state is really lower.", "In a classical Monte Carlo (UppASD) the cooled state orders at 11 K, against 22 K in mean field. That state isn't the collinear order that was calculated, but is nearly level with it and has no net moment either, so its temperatures are taken for the crystal's. Its layers or chains are hardly coupled, or their couplings cancel, and a lone layer or chain of such spins never quite orders. So the Monte Carlo's figure is only an estimate: the temperature at which the order spreads across the finite sample that was simulated, or across one of its layers. Whether and where the real crystal orders would depend on its anisotropy and on quantum fluctuations, which are left out.", "The remaining notes are on the crystal's structure and ground state.", "The crystal's structure is within 0.1 Å of space group Fm-3m.", "The crystal's relaxation began in space group Fm-3m with 10 atoms in the primitive cell, and didn't keep that symmetry.", "The lowest calculated mixture of competing phases rests on the fitted energy of Fe, with which that metal's compounds are usually off by 0.1 eV for each of its atoms, and seldom by over 0.3. Alloys and other metal-rich compounds of Fe are left out in r²SCAN+U, and one of them might lower the mixture."]}, "run_times": {"this_property": ["r²SCAN+U single point, 2 runs (20 atoms, 32 k-points, spin-polarised): 46 to 51 s each on 4 vCPUs (Intel Xeon).", "r²SCAN+U single point, 12 runs (40 atoms, 16 k-points, spin-polarised): 18 to 78 s each on 16 vCPUs, summing to 9.2 min.", "UppASD, classical Heisenberg Monte Carlo temperature scan with the model's ground state (2 spins and 16 couplings per cell, supercells of some thousands of spins): 51 s on 16 vCPUs (AMD EPYC).", "Together these used 2.8 vCPU-hours."]}}